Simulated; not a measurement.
{"formula": "Cu2Te2O5Br2", "space_group": "P-4", "property": "magnetic ground state among collinear orders", "method": {"name": "r²SCAN", "program": "dft", "known_error": "On insulators without a U in our tests, it told rightly whether a magnet has a net moment or is an antiferromagnet in 124 of 135, missed measured ordered moments by 0.4 μB on average, and gave an order to 9 of 22 that really have none. Its competing phases and elements may have used one too. Put on one zero, their energies agreed within 0.13 meV per atom in nine of ten, but about one magnetic run in fifty ended in another state."}, "notes": ["The moments are spins alone, and a site's is that within a sphere whose radius is about 0.4 of its atom's shortest bond.", "A label such as O2 counts that element's sites, in the structure's order.", "The values with spin–orbit coupling rest on a further run, with no atom moved and the spins started along c. All the others leave it out."], "caution": "Some of these results are doubtful; see the notes after them.", "values": {"magnetic_order": "antiferromagnetic", "kind_of_order_is_decided_in_this_method": true, "net_moment_μB_per_formula_unit": 0.0, "site_moments_μB": {"Cu": [0.62, -0.62], "Br": [0.08, -0.08], "O2": [0.08, -0.08], "O3": [0.12, -0.12, 0.0]}, "with_spin_orbit": {"sizes_of_spin_moments_μB": {"Cu": 0.62}}, "without_it_on_the_same_k_points": {"sizes_of_spin_moments_μB": {"Cu": 0.62}}, "list_of_orders": [{"order": "the ground state's order (spins opposed in half of the Cu–Cu pairs at 3.16 Å, all at 4.45 Å and half at 5.08 Å)", "energy_meV_per_magnetic_atom": -3.9}, {"order": "spins opposed in none of the Cu–Cu pairs at 3.16 Å, all at 4.45 Å and all at 5.08 Å", "energy_meV_per_magnetic_atom": -3.3}, {"order": "spins opposed in half of the Cu–Cu pairs at 3.16 Å, none at 4.45 Å and half at 5.08 Å", "energy_meV_per_magnetic_atom": -3.2}, {"order": "spins opposed in none of the Cu–Cu pairs at 3.16 Å, none at 4.45 Å and all at 5.08 Å", "energy_meV_per_magnetic_atom": -2.9}, {"order": "spins opposed in all of the Cu–Cu pairs at 3.16 Å, all at 4.45 Å and none at 5.08 Å", "energy_meV_per_magnetic_atom": -2.8}, {"order": "parallel spins", "energy_meV_per_magnetic_atom": 0}]}, "structure": {"cell": {"a": 7.913, "c": 6.365}, "sites": [["Cu", "4h", 0.0329, 0.2205, 0.1522], ["Te", "4h", 0.1352, 0.3181, 0.6345], ["Br", "4h", 0.2613, 0.4145, 0.1806], ["O", "2g", 0, 0.5, 0.7517], ["O", "4h", 0.0334, 0.7456, 0.441], ["O", "4h", 0.065, 0.1688, 0.8557]], "relaxed_in": "r²SCAN", "starting_structure": "a measured one from the Crystallography Open Database"}, "ground_state": {"method": "r²SCAN", "program": "dft", "energy_above_hull_meV_per_atom": 0}, "notes_on_the_results": {"notes": ["By their coarse meshes of k-points, the list's energies can be several meV off.", "Spins are opposed in half of the Cu–Cu pairs at 3.16 Å and in all at 3.53 Å.", "This is the lowest state found from 14 collinear starts. The list's distances and energies, per Cu, are from rougher runs with fewer k-points, on the structure relaxed from parallel spins. With the full k-points, and relaxed only where that promised a gain, this state lies 3.9 meV per Cu below parallel spins. Relaxing this order promised next to no gain, so its structure is the one to which the parallel start relaxed. The list leaves out further states, from −2.0 up.", "Without a U, the gap in r²SCAN of a compound with moments on an open d shell can be several times too narrow."]}}